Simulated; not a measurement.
{"series": "On LaCl₃(10-10), one La atom takes one CH₃COO after another", "what_changes": "their number", "about": "These values are gathered from the members' own records, and the series may have further members that aren't given here. A pair of members is compared in the methods that have both. The methods disagree on it if two put it in opposite orders, each by more than any stated margin, and it's otherwise too close to tell if one is within that margin. Signs are counted likewise. A percentage is null where the mean size is within the margin. Agreement between methods doesn't show that they're right.", "quantities": [{"quantity": "the energy to take up the last ligand from its acid, in eV", "methods_and_checks": ["A model of a step in thermal atomic layer etching. Materials and reagents are varied systematically, so this pair needn't be a known or workable etch. Each value is the energy of its equation's right side less the left, so a large positive one is a very unfavourable step. What isn't in square brackets is a gas. Each gas is the one written molecule, though some would condense or form dimers, as those of Al and Ga do strongly. Plane-wave PAW DFT, with no zero-point terms. Learned potentials proposed the structures, r²SCAN+rVV10 converged them, and any other method is a single point on those. RPBE has no dispersion term, so can put a state that dispersion binds, as it does a large adsorbed molecule, far too high. This sort missed our check against the temperatures at which chlorosilanes and TiCl₄ begin to etch fluoride powders, which tests only an order. Over 17 cases, the energy of an atom's whole removal from one flat face in r²SCAN+rVV10 put 28 of 38 like pairs (74%) in the measured order, where the mark was 75% and chance gives 50%. Those cases rest on seven slabs, and no other ligand or sort of surface was tested. With two or more ligands on the atom, one search alone can miss a far lower form. "], "members": [{"member": "1", "note": "[surface] + CH₃COOH → [La with 1 CH₃COO] + HCl.", "r²SCAN+rVV10": -0.4, "HSE06-D3(BJ)": -0.36, "rev-vdW-DF2": -0.38, "RPBE": -0.19, "ωB97M-V": -0.41}, {"member": "2", "note": "[La with 1 CH₃COO] + CH₃COOH → [La with 2 CH₃COO] + HCl.", "r²SCAN+rVV10": -0.17, "HSE06-D3(BJ)": -0.07, "rev-vdW-DF2": -0.15, "RPBE": 0.18, "ωB97M-V": -0.21}, {"member": "3", "note": "[La with 2 CH₃COO] + CH₃COOH → [La with 3 CH₃COO] + HCl.", "r²SCAN+rVV10": -0.12, "HSE06-D3(BJ)": 0.03, "rev-vdW-DF2": -0.08, "RPBE": 0.51, "ωB97M-V": -0.18}], "agreement": {"margin": 0.03, "all methods but RPBE": {"on_each_member's_sign": {"agree": 2, "disagree": 0, "too_close_to_tell": 1}, "on_each_pair's_order": {"agree": 2, "disagree": 0, "too_close_to_tell": 1}}, "all methods": {"on_each_member's_sign": {"agree": 1, "disagree": 2}, "on_each_pair's_order": {"agree": 2, "disagree": 0, "too_close_to_tell": 1}}, "HSE06-D3(BJ) against r²SCAN+rVV10": {"on_each_member's_sign": {"agree": 2, "disagree": 0, "too_close_to_tell": 1}, "on_each_pair's_order": {"agree": 3, "disagree": 0}, "mean_difference": 0.0967, "mean_absolute_difference_as_percent_of_the_mean_size": 42.0, "mean_absolute_difference_in_changes_between_members_as_percent_of_their_mean_size": 39.3}, "rev-vdW-DF2 against r²SCAN+rVV10": {"on_each_member's_sign": {"agree": 3, "disagree": 0}, "on_each_pair's_order": {"agree": 3, "disagree": 0}, "mean_difference": 0.0267, "mean_absolute_difference_as_percent_of_the_mean_size": 11.6, "mean_absolute_difference_in_changes_between_members_as_percent_of_their_mean_size": 7.1}, "ωB97M-V against r²SCAN+rVV10": {"on_each_member's_sign": {"agree": 3, "disagree": 0}, "on_each_pair's_order": {"agree": 2, "disagree": 0, "too_close_to_tell": 1}, "mean_difference": -0.0367, "mean_absolute_difference_as_percent_of_the_mean_size": 15.9, "mean_absolute_difference_in_changes_between_members_as_percent_of_their_mean_size": 17.9}, "RPBE against r²SCAN+rVV10": {"on_each_member's_sign": {"agree": 1, "disagree": 2}, "on_each_pair's_order": {"agree": 3, "disagree": 0}, "mean_difference": 0.397, "mean_absolute_difference_as_percent_of_the_mean_size": 172.5, "mean_absolute_difference_in_changes_between_members_as_percent_of_their_mean_size": 150.0}}}, {"quantity": "the energy for the atom to leave with its ligands, in eV", "methods_and_checks": ["A model of a step in thermal atomic layer etching. Materials and reagents are varied systematically, so this pair needn't be a known or workable etch. Each value is the energy of its equation's right side less the left, so a large positive one is a very unfavourable step. What isn't in square brackets is a gas. Each gas is the one written molecule, though some would condense or form dimers, as those of Al and Ga do strongly. Plane-wave PAW DFT, with no zero-point terms. Learned potentials proposed the structures, r²SCAN+rVV10 converged them, and any other method is a single point on those. RPBE has no dispersion term, so can put a state that dispersion binds, as it does a large adsorbed molecule, far too high. This sort missed our check against the temperatures at which chlorosilanes and TiCl₄ begin to etch fluoride powders, which tests only an order. Over 17 cases, the energy of an atom's whole removal from one flat face in r²SCAN+rVV10 put 28 of 38 like pairs (74%) in the measured order, where the mark was 75% and chance gives 50%. Those cases rest on seven slabs, and no other ligand or sort of surface was tested. With two or more ligands on the atom, one search alone can miss a far lower form. "], "members": [{"member": "1", "note": "[La with 1 CH₃COO] → [vacancy] + LaCl₂(CH₃COO).", "r²SCAN+rVV10": 5.03, "HSE06-D3(BJ)": 5.19, "rev-vdW-DF2": 4.58, "RPBE": 2.21, "ωB97M-V": 5.5}, {"member": "2", "note": "[La with 2 CH₃COO] → [vacancy] + LaCl(CH₃COO)₂.", "r²SCAN+rVV10": 5.06, "HSE06-D3(BJ)": 5.17, "rev-vdW-DF2": 4.58, "RPBE": 2.01, "ωB97M-V": 5.54}, {"member": "3", "note": "[La with 3 CH₃COO] → [vacancy] + La(CH₃COO)₃.", "r²SCAN+rVV10": 5.18, "HSE06-D3(BJ)": 5.2, "rev-vdW-DF2": 4.65, "RPBE": 1.61, "ωB97M-V": 5.69}], "agreement": {"margin": 0.03, "all methods but RPBE": {"on_each_member's_sign": {"agree": 3, "disagree": 0}, "on_each_pair's_order": {"agree": 0, "disagree": 0, "too_close_to_tell": 3}}, "all methods": {"on_each_member's_sign": {"agree": 3, "disagree": 0}, "on_each_pair's_order": {"agree": 0, "disagree": 3}}, "HSE06-D3(BJ) against r²SCAN+rVV10": {"on_each_member's_sign": {"agree": 3, "disagree": 0}, "on_each_pair's_order": {"agree": 0, "disagree": 0, "too_close_to_tell": 3}, "mean_difference": 0.0967, "mean_absolute_difference_as_percent_of_the_mean_size": 1.9, "mean_absolute_difference_in_changes_between_members_as_percent_of_their_mean_size": 93.3}, "rev-vdW-DF2 against r²SCAN+rVV10": {"on_each_member's_sign": {"agree": 3, "disagree": 0}, "on_each_pair's_order": {"agree": 2, "disagree": 0, "too_close_to_tell": 1}, "mean_difference": -0.487, "mean_absolute_difference_as_percent_of_the_mean_size": 9.6, "mean_absolute_difference_in_changes_between_members_as_percent_of_their_mean_size": 53.3}, "ωB97M-V against r²SCAN+rVV10": {"on_each_member's_sign": {"agree": 3, "disagree": 0}, "on_each_pair's_order": {"agree": 2, "disagree": 0, "too_close_to_tell": 1}, "mean_difference": 0.487, "mean_absolute_difference_as_percent_of_the_mean_size": 9.6, "mean_absolute_difference_in_changes_between_members_as_percent_of_their_mean_size": 26.7}, "RPBE against r²SCAN+rVV10": {"on_each_member's_sign": {"agree": 3, "disagree": 0}, "on_each_pair's_order": {"agree": 0, "disagree": 2, "too_close_to_tell": 1}, "mean_difference": -3.15, "mean_absolute_difference_as_percent_of_the_mean_size": 61.8, "mean_absolute_difference_in_changes_between_members_as_percent_of_their_mean_size": 500.0}}}, {"quantity": "the energy of the whole removal from this site, in eV", "methods_and_checks": ["A model of a step in thermal atomic layer etching. Materials and reagents are varied systematically, so this pair needn't be a known or workable etch. Each value is the energy of its equation's right side less the left, so a large positive one is a very unfavourable step. What isn't in square brackets is a gas. Each gas is the one written molecule, though some would condense or form dimers, as those of Al and Ga do strongly. Plane-wave PAW DFT, with no zero-point terms. Learned potentials proposed the structures, r²SCAN+rVV10 converged them, and any other method is a single point on those. RPBE has no dispersion term, so can put a state that dispersion binds, as it does a large adsorbed molecule, far too high. This sort missed our check against the temperatures at which chlorosilanes and TiCl₄ begin to etch fluoride powders, which tests only an order. Over 17 cases, the energy of an atom's whole removal from one flat face in r²SCAN+rVV10 put 28 of 38 like pairs (74%) in the measured order, where the mark was 75% and chance gives 50%. Those cases rest on seven slabs, and no other ligand or sort of surface was tested. With two or more ligands on the atom, one search alone can miss a far lower form. "], "members": [{"member": "1", "note": "[surface] + CH₃COOH → [vacancy] + LaCl₂(CH₃COO) + HCl.", "r²SCAN+rVV10": 4.63, "HSE06-D3(BJ)": 4.83, "rev-vdW-DF2": 4.2, "RPBE": 2.03, "ωB97M-V": 5.09}, {"member": "2", "note": "[surface] + 2 CH₃COOH → [vacancy] + LaCl(CH₃COO)₂ + 2 HCl.", "r²SCAN+rVV10": 4.49, "HSE06-D3(BJ)": 4.73, "rev-vdW-DF2": 4.05, "RPBE": 2.0, "ωB97M-V": 4.93}, {"member": "3", "note": "[surface] + 3 CH₃COOH → [vacancy] + La(CH₃COO)₃ + 3 HCl.", "r²SCAN+rVV10": 4.5, "HSE06-D3(BJ)": 4.79, "rev-vdW-DF2": 4.03, "RPBE": 2.12, "ωB97M-V": 4.9}], "agreement": {"margin": 0.03, "all methods but RPBE": {"on_each_member's_sign": {"agree": 3, "disagree": 0}, "on_each_pair's_order": {"agree": 2, "disagree": 0, "too_close_to_tell": 1}}, "all methods": {"on_each_member's_sign": {"agree": 3, "disagree": 0}, "on_each_pair's_order": {"agree": 0, "disagree": 1, "too_close_to_tell": 2}}, "HSE06-D3(BJ) against r²SCAN+rVV10": {"on_each_member's_sign": {"agree": 3, "disagree": 0}, "on_each_pair's_order": {"agree": 2, "disagree": 0, "too_close_to_tell": 1}, "mean_difference": 0.243, "mean_absolute_difference_as_percent_of_the_mean_size": 5.4, "mean_absolute_difference_in_changes_between_members_as_percent_of_their_mean_size": 64.3}, "rev-vdW-DF2 against r²SCAN+rVV10": {"on_each_member's_sign": {"agree": 3, "disagree": 0}, "on_each_pair's_order": {"agree": 2, "disagree": 0, "too_close_to_tell": 1}, "mean_difference": -0.447, "mean_absolute_difference_as_percent_of_the_mean_size": 9.8, "mean_absolute_difference_in_changes_between_members_as_percent_of_their_mean_size": 28.6}, "ωB97M-V against r²SCAN+rVV10": {"on_each_member's_sign": {"agree": 3, "disagree": 0}, "on_each_pair's_order": {"agree": 2, "disagree": 0, "too_close_to_tell": 1}, "mean_difference": 0.433, "mean_absolute_difference_as_percent_of_the_mean_size": 9.5, "mean_absolute_difference_in_changes_between_members_as_percent_of_their_mean_size": 42.9}, "RPBE against r²SCAN+rVV10": {"on_each_member's_sign": {"agree": 3, "disagree": 0}, "on_each_pair's_order": {"agree": 0, "disagree": 1, "too_close_to_tell": 2}, "mean_difference": -2.49, "mean_absolute_difference_as_percent_of_the_mean_size": 54.8, "mean_absolute_difference_in_changes_between_members_as_percent_of_their_mean_size": 157.1}}}, {"quantity": "the energy of the whole removal from the bulk crystal, in eV", "methods_and_checks": ["A model of a step in thermal atomic layer etching. Materials and reagents are varied systematically, so this pair needn't be a known or workable etch. Each value is the energy of its equation's right side less the left, so a large positive one is a very unfavourable step. What isn't in square brackets is a gas. Each gas is the one written molecule, though some would condense or form dimers, as those of Al and Ga do strongly. Plane-wave PAW DFT, with no zero-point terms. Learned potentials proposed the structures, r²SCAN+rVV10 converged them, and any other method is a single point on those. RPBE has no dispersion term, so can put a state that dispersion binds, as it does a large adsorbed molecule, far too high. This sort missed our check against the temperatures at which chlorosilanes and TiCl₄ begin to etch fluoride powders, which tests only an order. Over 17 cases, the energy of an atom's whole removal from one flat face in r²SCAN+rVV10 put 28 of 38 like pairs (74%) in the measured order, where the mark was 75% and chance gives 50%. Those cases rest on seven slabs, and no other ligand or sort of surface was tested. With two or more ligands on the atom, one search alone can miss a far lower form. "], "members": [{"member": "1", "note": "[La's share of the crystal] + CH₃COOH → LaCl₂(CH₃COO) + HCl.", "r²SCAN+rVV10": 3.2, "HSE06-D3(BJ)": 3.38, "rev-vdW-DF2": 2.88, "RPBE": 1.31, "ωB97M-V": 3.45}, {"member": "2", "note": "[La's share of the crystal] + 2 CH₃COOH → LaCl(CH₃COO)₂ + 2 HCl.", "r²SCAN+rVV10": 3.05, "HSE06-D3(BJ)": 3.29, "rev-vdW-DF2": 2.72, "RPBE": 1.29, "ωB97M-V": 3.28}, {"member": "3", "note": "[La's share of the crystal] + 3 CH₃COOH → La(CH₃COO)₃ + 3 HCl.", "r²SCAN+rVV10": 3.06, "HSE06-D3(BJ)": 3.34, "rev-vdW-DF2": 2.71, "RPBE": 1.41, "ωB97M-V": 3.26}], "agreement": {"margin": 0.03, "all methods but RPBE": {"on_each_member's_sign": {"agree": 3, "disagree": 0}, "on_each_pair's_order": {"agree": 2, "disagree": 0, "too_close_to_tell": 1}}, "all methods": {"on_each_member's_sign": {"agree": 3, "disagree": 0}, "on_each_pair's_order": {"agree": 0, "disagree": 1, "too_close_to_tell": 2}}, "HSE06-D3(BJ) against r²SCAN+rVV10": {"on_each_member's_sign": {"agree": 3, "disagree": 0}, "on_each_pair's_order": {"agree": 2, "disagree": 0, "too_close_to_tell": 1}, "mean_difference": 0.233, "mean_absolute_difference_as_percent_of_the_mean_size": 7.5, "mean_absolute_difference_in_changes_between_members_as_percent_of_their_mean_size": 66.7}, "rev-vdW-DF2 against r²SCAN+rVV10": {"on_each_member's_sign": {"agree": 3, "disagree": 0}, "on_each_pair's_order": {"agree": 2, "disagree": 0, "too_close_to_tell": 1}, "mean_difference": -0.333, "mean_absolute_difference_as_percent_of_the_mean_size": 10.7, "mean_absolute_difference_in_changes_between_members_as_percent_of_their_mean_size": 20.0}, "ωB97M-V against r²SCAN+rVV10": {"on_each_member's_sign": {"agree": 3, "disagree": 0}, "on_each_pair's_order": {"agree": 2, "disagree": 0, "too_close_to_tell": 1}, "mean_difference": 0.227, "mean_absolute_difference_as_percent_of_the_mean_size": 7.3, "mean_absolute_difference_in_changes_between_members_as_percent_of_their_mean_size": 33.3}, "RPBE against r²SCAN+rVV10": {"on_each_member's_sign": {"agree": 3, "disagree": 0}, "on_each_pair's_order": {"agree": 0, "disagree": 1, "too_close_to_tell": 2}, "mean_difference": -1.77, "mean_absolute_difference_as_percent_of_the_mean_size": 56.9, "mean_absolute_difference_in_changes_between_members_as_percent_of_their_mean_size": 160.0}}}]}